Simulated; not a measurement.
{"formula": "Ti4TaIr5", "space_group": "P4/mmm", "property": "relaxed structure and formation energy", "method": {"name": "r²SCAN", "program": "dft", "known_error": "On alloys and other crystals with few anions or none in our tests, it missed measured formation enthalpies by 0.05 eV per atom and volumes by 1.5% on average. Its competing phases and elements may have used any of our builds. Put on one zero, their energies agreed within 0.13 meV per atom in nine of ten, but about one magnetic run in fifty ended in another state."}, "notes": ["A learned potential took the relaxation's first steps, and DFT finished it. No distortion of lower symmetry was looked for, except any that an order of spins or orbitals brings, so the crystal may be unstable against one.", "The values with spin–orbit coupling rest on a further run, with no atom moved. All the others leave it out.", "The hull is built from a list of measured and predicted phases of these elements, in the same method. Most of those were relaxed by a learned potential and then loosely by DFT, which in a few left the potential's cell as it was.", "In our tests the cohesive energies of 22 transition metals missed by 0.4 eV per atom on average, and a compound carries its elements' errors in proportion.", "The states at the Fermi level are averaged over about 0.1 eV.", "A label such as Ti1 counts that element's sites, in the structure's order.", "The formation energy is relative to ω-Ti (lower in r²SCAN than its usual form), bcc Ta and fcc Ir.", "Our list of phases has no other structure of this formula, so none was compared."], "values": {"formation_energy_eV_per_atom": -0.879, "energy_above_hull_meV_per_atom": 33, "cohesive_energy_eV_per_atom": 7.11, "band_gap_eV": 0.0, "states_at_fermi_level_per_eV_per_atom": 0.75, "unenhanced_sommerfeld_coefficient_mJ_per_K2_per_mol_of_atoms": 1.76, "density_g_per_cm3": 14.71, "volume_Å3_per_atom": 15.05, "magnetic_order": "none", "formation_energy_with_spin_orbit_eV_per_atom": -0.874, "band_gap_with_spin_orbit_eV": 0.0, "states_at_fermi_level_with_spin_orbit_per_eV_per_atom": 0.75, "dimensions_of_bonding": 3, "is_polar": false, "nearest_neighbours_Å": {"Ti–Ir": 2.66, "Ta–Ir": 2.84}, "neighbours": {"Ti1": "8 Ir (4 at 2.66 and 4 at 2.67 Å) and 4 Ti at 2.92 Å [cuboctahedron]", "Ti2": "8 Ir (4 at 2.70 and 4 at 2.72 Å) and 4 Ti at 2.92 Å [cuboctahedron]", "Ta": "8 Ir at 2.84 Å and 4 Ta at 2.92 Å [cuboctahedron]", "Ir1": "8 Ti at 2.70 Å and 4 Ir at 2.92 Å [cuboctahedron]", "Ir2": "4 Ti at 2.66 Å, 4 Ta at 2.84 Å and 4 Ir at 2.92 Å [cuboctahedron]", "Ir3": "8 Ti (4 at 2.67 and 4 at 2.72 Å) and 4 Ir at 2.92 Å [cuboctahedron]"}, "shortest_distances_of_other_pairs_Å": {"Ti–Ta": 3.62}, "lowest_mixture_of_other_formulas": [{"formula": "Ti5TaIr6", "space_group": "Immm", "share_of_atoms": 0.96, "formation_energy_eV_per_atom": -0.923, "structure_is_from": "Alexandria"}, {"formula": "TaIr", "space_group": "Cmcm", "share_of_atoms": 0.04, "formation_energy_eV_per_atom": -0.652, "structure_is_by_analogy": true}], "energy_above_that_mixture_meV_per_atom": 33}, "structure": {"cell": {"a": 2.916, "c": 17.699}, "sites": [["Ti", "2g", 0, 0, 0.2045], ["Ti", "2g", 0, 0, 0.4011], ["Ta", "1a", 0, 0, 0], ["Ir", "1d", 0.5, 0.5, 0.5], ["Ir", "2h", 0.5, 0.5, 0.11], ["Ir", "2h", 0.5, 0.5, 0.3005]], "relaxed_in": "r²SCAN", "before_relaxation": {"source": "a calculated one from the Alexandria database", "space_group": "P4/mmm", "cell": {"a": 2.921, "c": 17.913}, "sites": [["Ti", "2g", 0, 0, 0.2043], ["Ti", "2g", 0, 0, 0.4011], ["Ta", "1a", 0, 0, 0], ["Ir", "1d", 0.5, 0.5, 0.5], ["Ir", "2h", 0.5, 0.5, 0.1092], ["Ir", "2h", 0.5, 0.5, 0.3017]]}}, "notes_on_the_results": {"notes": ["The TaIr in the mixture lies 11 meV per atom below a measured form, which is in space group Pmma (COD 1523600).", "The relaxed crystal is itself among the listed phases, one from Alexandria.", "No lower state came from starting with parallel or opposed spins."]}, "run_times": {"relaxation_and_ground_state": ["The learned potential PET-MAD, first guess at the structure, which DFT may not use (10 atoms): 16 s on 4 vCPUs (AMD EPYC).", "r²SCAN single point, 10 runs (10 atoms): from 9 s (200 k-points, light settings) to 30 s (200 k-points, spin-polarised, light settings) on 4 vCPUs (AMD EPYC), summing to 2.9 min.", "r²SCAN single point, 2 runs (20 atoms, 121 k-points, spin-polarised, light settings): 13 s each on 16 vCPUs (AMD EPYC).", "r²SCAN relaxation, 2 runs (10 atoms): 10 s (324 k-points, 5 steps) and 13 s (576 k-points, 4 steps) on 16 vCPUs (AMD EPYC).", "r²SCAN single point with band energies (10 atoms, 392 k-points, bands at 169 k-points): 11 s on 16 vCPUs (AMD EPYC).", "r²SCAN single point with density of states (10 atoms, 162 k-points, 1,296-point k-mesh for the density of states): 20 s on 4 vCPUs (AMD EPYC).", "r²SCAN+SOC single point with density of states (10 atoms, 162 k-points, 1,296-point k-mesh for the density of states): 25 s on 16 vCPUs (AMD EPYC).", "Together these used 37 vCPU-minutes."]}}